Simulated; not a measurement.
{"material": "amorphous Ta₂O₅ on monolayer WS₂", "family": "amorphous insulators on monolayer channels", "design": {"channel": "WS2", "host": "Ta", "guest": null, "share": 0.4, "nitrogen": 0}, "what": "one periodic stack of amorphous Ta₂O₅ and monolayer WS₂, with two interfaces", "formula": "Ta30W12H8O79S24", "method": "A stack is periodic, with one perfect trigonal prismatic sheet of 12 formula units between the two faces of a film of the insulator. The film was melted and quenched alone by the learned potential PET-MAD, with every mass set to 25 u, and four hydrogens on each face, which extra anions balance (two H₂O in an oxide). Restraints kept it within 21 Å, the anions apart, and each hydrogen on an anion near its face. That potential, with D3's dispersion, laid the sheet on the film and set the stack's height. Then r²SCAN+rVV10 relaxed its atoms for up to about eight steps at Γ, and r²SCAN at one other k-point lined up the sheet and the film's middle by the potentials at their atoms. The insulator's edges are medians over 6 cells of the glass alone, which PET-MAD quenched and r²SCAN relaxed. They are from PBE0 with 1/ε∞ of exact exchange, in one snapshot of PET-MAD's zero-point and 300 K vibrations. The sheet is cut from the 2H crystal, as r²SCAN+rVV10 relaxes that. Its edges are the free sheet's in HSE06, each moved as spin–orbit coupling moves r²SCAN's. The code is our DFT code, but for the crystal, the spin–orbit shifts and the glass's ε∞, which are VASP's.", "check_against_measurements": {"summary": "This method failed its check, against 20 barriers for holes by photoemission on MoS₂ and WS₂ of one or more layers. A change of insulator was 1.31 eV off (root mean square), where 0.5 was allowed and predicting no change gives 1.28. The values were 1.0 eV off, and the worst, one each of TiO₂ and ZnO, 2.5 eV. Three changes of channel on silica were 0.95 eV off, against 0.57. Six conduction edges by internal photoemission were from 0.4 eV too low to 1.4 eV too high. These figures are from before hydrogen was tethered to the anions in the melt. The channel's gap, which the barrier for electrons subtracts, is unchecked, as are the density, the permittivity and the bonds.", "properties": {}}, "caveats": ["The barriers rest on the dipoles of the film's faces, which the potential and the assumed amount of hydrogen set, and the standard errors leave that out. The potential feels no long-range field, and nothing keeps a film unpolarised. So a stack's barriers are for the film's middle, between faces whose own can differ by 2 eV. An insulator that is grown on a sheet may meet it quite differently, and its screening of the sheet's gap isn't included.", "A stack has a gap if r²SCAN gives it over 0.3 eV at its one k-point. The others are averaged in, and the mean is unsound if they are the majority.", "By our own rule, a cell is partly crystallised if its cations' strongest Bragg peak is over half a perfect crystal's. Glassy ones have 0.15 to 0.4 of it, and some lie between.", "The hybrid's gaps of these glasses can miss those of real films by about 2 eV either way. Silica's is 9.9 eV against a measured 8.9 (Afanas'ev and Stesmans, 2000).", "The quick quench leaves defects in some films, such as molecules of water, or silicon with under four anions."], "this_stack": {"electron_barrier_ev": 0.878, "hole_barrier_ev": 2.711, "r2scan_gap_at_one_k_point_ev": 2.375}, "mean_of_all_stacks": {"electron_barrier_ev": 0.721, "hole_barrier_ev": 2.868, "percent_with_a_gap": 100.0}, "partly_crystallised": false, "strongest_bragg_peak_of_the_cations": 0.312, "closest_pair_across_without_hydrogen": {"atoms": "S–O", "angstrom": 2.96}, "hydrogens_on_no_anion": 0, "oxygens_with_two_or_more_hydrogens": 0, "quench_ps": 13.8, "structure_from_learned_potential": {"lattice_angstrom": [[10.97, 0.0, 0.0], [-5.485, 9.5, 0.0], [0.0, 0.0, 27.152]], "sites_fractional": [["W", 0.1657, 0.6733, 0.0548], ["S", 0.8321, 0.3398, 0.9978], ["S", 0.8331, 0.3407, 0.113], ["W", 0.3334, 0.0072, 0.0551], ["S", 0.9981, 0.6735, 0.9978], ["S", 0.9989, 0.672, 0.1122], ["W", 0.1664, 0.175, 0.0551], ["S", 0.833, 0.8416, 0.9997], ["S", 0.8334, 0.8406, 0.1137], ["W", 0.333, 0.507, 0.0553], ["S", 0.9981, 0.1726, 0.9979], ["S", 0.0003, 0.1749, 0.1131], ["W", 0.4991, 0.8401, 0.0553], ["S", 0.1659, 0.5062, 0.9975], ["S", 0.1658, 0.5074, 0.1125], ["W", 0.4989, 0.3398, 0.0559], ["S", 0.1654, 0.0065, 0.9978], ["S", 0.1674, 0.0091, 0.1118], ["W", 0.6658, 0.6733, 0.0561], ["S", 0.3336, 0.3411, 0.9977], ["S", 0.3322, 0.3412, 0.1131], ["W", 0.8327, 0.0077, 0.0562], ["S", 0.5008, 0.6736, 0.998], ["S", 0.4987, 0.6737, 0.1131], ["W", 0.6656, 0.1735, 0.0556], ["S", 0.3327, 0.8402, 0.9976], ["S", 0.3312, 0.8398, 0.1125], ["W", 0.8316, 0.5058, 0.0552], ["S", 0.4997, 0.1742, 0.9979], ["S", 0.4986, 0.1728, 0.1131], ["W", 0.9994, 0.8402, 0.0557], ["S", 0.6648, 0.5065, 0.9986], ["S", 0.6665, 0.5071, 0.1133], ["W", 0.9989, 0.3398, 0.0552], ["S", 0.6667, 0.007, 0.9981], ["S", 0.6652, 0.0068, 0.1132], ["O", 0.1278, 0.9407, 0.302], ["Ta", 0.3189, 0.9029, 0.7014], ["O", 0.4136, 0.0934, 0.6988], ["O", 0.9873, 0.158, 0.8135], ["O", 0.9364, 0.5597, 0.238], ["O", 0.5681, 0.7138, 0.7289], ["O", 0.1893, 0.0617, 0.3924], ["O", 0.4649, 0.9037, 0.7426], ["O", 0.6769, 0.7759, 0.3396], ["O", 0.5641, 0.2803, 0.7757], ["O", 0.3391, 0.5405, 0.4234], ["Ta", 0.5377, 0.1686, 0.4884], ["O", 0.0775, 0.4842, 0.7833], ["Ta", 0.8549, 0.4234, 0.2997], ["O", 0.5296, 0.0212, 0.5243], ["O", 0.0615, 0.495, 0.5934], ["O", 0.3512, 0.1082, 0.4777], ["Ta", 0.1186, 0.0945, 0.3313], ["Ta", 0.9962, 0.1429, 0.5605], ["O", 0.5588, 0.0973, 0.8562], ["O", 0.6986, 0.4537, 0.3029], ["O", 0.276, 0.9328, 0.5726], ["O", 0.9439, 0.629, 0.326], ["Ta", 0.6118, 0.4516, 0.5727], ["O", 0.5773, 0.0699, 0.6179], ["Ta", 0.3241, 0.3387, 0.6322], ["O", 0.0618, 0.8396, 0.2034], ["O", 0.0179, 0.5621, 0.5071], ["O", 0.3797, 0.6493, 0.3313], ["O", 0.0124, 0.2856, 0.5188], ["O", 0.3577, 0.8252, 0.6464], ["O", 0.9377, 0.8511, 0.8374], ["O", 0.9632, 0.6175, 0.8228], ["O", 0.6997, 0.6461, 0.7975], ["O", 0.0481, 0.4547, 0.3122], ["O", 0.723, 0.0202, 0.6892], ["O", 0.2522, 0.5061, 0.2356], ["O", 0.9081, 0.672, 0.731], ["Ta", 0.9136, 0.3896, 0.5432], ["O", 0.8097, 0.2689, 0.783], ["O", 0.1627, 0.1907, 0.2696], ["O", 0.6326, 0.5027, 0.7108], ["O", 0.8517, 0.219, 0.5906], ["O", 0.0168, 0.7692, 0.5728], ["O", 0.0975, 0.5878, 0.6942], ["O", 0.7986, 0.2758, 0.2531], ["O", 0.9521, 0.9619, 0.448], ["O", 0.7789, 0.0593, 0.4109], ["Ta", 0.8098, 0.6361, 0.846], ["O", 0.2015, 0.81, 0.7597], ["O", 0.7739, 0.2845, 0.4886], ["O", 0.5322, 0.3465, 0.6309], ["Ta", 0.1408, 0.7509, 0.5295], ["Ta", 0.2239, 0.5871, 0.2866], ["O", 0.9585, 0.97, 0.6136], ["O", 0.7733, 0.6831, 0.9094], ["O", 0.1052, 0.0702, 0.5321], ["Ta", 0.6831, 0.2729, 0.8278], ["O", 0.7562, 0.7597, 0.6582], ["O", 0.0003, 0.3481, 0.4238], ["Ta", 0.9863, 0.3305, 0.8269], ["O", 0.2011, 0.2436, 0.4596], ["Ta", 0.5312, 0.3013, 0.7086], ["Ta", 0.036, 0.7678, 0.268], ["O", 0.6217, 0.7771, 0.4296], ["Ta", 0.1531, 0.04, 0.4614], ["Ta", 0.7599, 0.6399, 0.3305], ["O", 0.1489, 0.8888, 0.6693], ["O", 0.9318, 0.0144, 0.3454], ["O", 0.2869, 0.4817, 0.6617], ["O", 0.1852, 0.2905, 0.3594], ["O", 0.2002, 0.7405, 0.269], ["O", 0.1231, 0.2753, 0.6109], ["O", 0.3603, 0.3055, 0.6991], ["O", 0.8148, 0.958, 0.8923], ["Ta", 0.7431, 0.6919, 0.7243], ["O", 0.8457, 0.7489, 0.2743], ["Ta", 0.631, 0.8974, 0.7435], ["O", 0.1375, 0.8561, 0.4767], ["Ta", 0.1027, 0.4485, 0.6545], ["Ta", 0.8073, 0.89, 0.4003], ["O", 0.7111, 0.6551, 0.5629], ["O", 0.5773, 0.8213, 0.5935], ["O", 0.5906, 0.1608, 0.4241], ["Ta", 0.7957, 0.2308, 0.4193], ["O", 0.779, 0.4271, 0.5751], ["Ta", 0.178, 0.3626, 0.4194], ["O", 0.1308, 0.3971, 0.8747], ["Ta", 0.4498, 0.8949, 0.5825], ["Ta", 0.8627, 0.9644, 0.8226], ["O", 0.8252, 0.897, 0.7533], ["Ta", 0.7516, 0.8252, 0.5932], ["Ta", 0.5051, 0.6473, 0.3796], ["O", 0.8165, 0.9787, 0.5462], ["O", 0.563, 0.3431, 0.5159], ["O", 0.8506, 0.3133, 0.872], ["O", 0.563, 0.5218, 0.3656], ["O", 0.6965, 0.2919, 0.6848], ["O", 0.9477, 0.292, 0.6804], ["O", 0.6969, 0.4361, 0.8582], ["O", 0.4304, 0.449, 0.5771], ["O", 0.259, 0.1455, 0.6163], ["Ta", 0.7495, 0.1777, 0.6526], ["O", 0.6736, 0.9426, 0.8117], ["O", 0.3103, 0.7424, 0.5409], ["O", 0.7975, 0.3134, 0.3593], ["O", 0.8482, 0.7389, 0.3901], ["Ta", 0.0458, 0.6336, 0.7578], ["Ta", 0.1298, 0.9531, 0.6086], ["H", 0.8541, 0.2382, 0.24], ["H", 0.9292, 0.53, 0.2043], ["H", 0.0909, 0.9328, 0.1915], ["H", 0.1973, 0.2875, 0.2597], ["H", 0.1453, 0.4285, 0.9084], ["H", 0.7451, 0.9796, 0.9043], ["H", 0.794, 0.7797, 0.9143], ["H", 0.5631, 0.0146, 0.846]]}, "structure_after_r2scan": {"lattice_angstrom": [[10.97, 0.0, 0.0], [-5.485, 9.5, 0.0], [0.0, 0.0, 27.152]], "sites_fractional": [["W", 0.1734, 0.686, 0.0562], ["S", 0.839, 0.3524, 0.9985], ["S", 0.84, 0.3529, 0.1144], ["W", 0.3405, 0.0195, 0.0564], ["S", 0.0064, 0.6858, 0.9986], ["S", 0.0063, 0.6842, 0.1137], ["W", 0.173, 0.1873, 0.0562], ["S", 0.8398, 0.8536, 0.0004], ["S", 0.8408, 0.8535, 0.1152], ["W", 0.3401, 0.5195, 0.0567], ["S", 0.0052, 0.1856, 0.9986], ["S", 0.0071, 0.1875, 0.1146], ["W", 0.5063, 0.8525, 0.0569], ["S", 0.1735, 0.519, 0.9986], ["S", 0.1729, 0.5195, 0.1142], ["W", 0.506, 0.3522, 0.0571], ["S", 0.1731, 0.0194, 0.9988], ["S", 0.1747, 0.0221, 0.1133], ["W", 0.673, 0.6857, 0.0574], ["S", 0.3404, 0.3533, 0.9988], ["S", 0.3392, 0.3528, 0.1146], ["W", 0.84, 0.0201, 0.0572], ["S", 0.5074, 0.6863, 0.9992], ["S", 0.5058, 0.6859, 0.1149], ["W", 0.6729, 0.1861, 0.0566], ["S", 0.3405, 0.8529, 0.9986], ["S", 0.339, 0.8525, 0.1144], ["W", 0.8392, 0.5188, 0.0563], ["S", 0.5068, 0.1866, 0.9987], ["S", 0.5062, 0.1854, 0.1146], ["W", 0.0067, 0.8524, 0.0569], ["S", 0.6714, 0.5183, 0.9994], ["S", 0.6733, 0.5187, 0.1149], ["W", 0.0061, 0.3527, 0.0563], ["S", 0.6735, 0.0191, 0.9991], ["S", 0.6727, 0.0196, 0.1147], ["O", 0.1303, 0.9314, 0.3063], ["Ta", 0.3066, 0.8936, 0.7], ["O", 0.4018, 0.0844, 0.6963], ["O", 0.9738, 0.1397, 0.8109], ["O", 0.9313, 0.5573, 0.2375], ["O", 0.5661, 0.7109, 0.7288], ["O", 0.1933, 0.0629, 0.3943], ["O", 0.4599, 0.8972, 0.7378], ["O", 0.6784, 0.776, 0.3392], ["O", 0.5406, 0.2508, 0.7765], ["O", 0.3413, 0.5367, 0.4234], ["Ta", 0.5368, 0.1649, 0.4883], ["O", 0.0578, 0.4639, 0.7778], ["Ta", 0.8549, 0.4223, 0.2992], ["O", 0.5284, 0.0178, 0.5244], ["O", 0.0594, 0.4942, 0.5938], ["O", 0.3492, 0.1049, 0.4792], ["Ta", 0.1234, 0.0904, 0.3318], ["Ta", 0.9899, 0.1397, 0.5615], ["O", 0.5529, 0.0951, 0.8602], ["O", 0.6991, 0.454, 0.303], ["O", 0.2716, 0.928, 0.5726], ["O", 0.9442, 0.6271, 0.3258], ["Ta", 0.6061, 0.4497, 0.5733], ["O", 0.5713, 0.0697, 0.617], ["Ta", 0.3195, 0.3345, 0.6323], ["O", 0.0719, 0.8533, 0.2059], ["O", 0.0126, 0.5596, 0.5082], ["O", 0.3798, 0.6493, 0.3308], ["O", 0.0112, 0.284, 0.5197], ["O", 0.3508, 0.8192, 0.6442], ["O", 0.9684, 0.8626, 0.8339], ["O", 0.9964, 0.6301, 0.8283], ["O", 0.7228, 0.6914, 0.8042], ["O", 0.0485, 0.4564, 0.313], ["O", 0.7252, 0.0248, 0.6867], ["O", 0.2478, 0.4876, 0.2379], ["O", 0.8953, 0.6535, 0.7385], ["Ta", 0.9082, 0.3866, 0.5432], ["O", 0.7916, 0.2465, 0.7809], ["O", 0.1653, 0.1865, 0.2708], ["O", 0.6186, 0.4919, 0.7248], ["O", 0.8467, 0.213, 0.5897], ["O", 0.0116, 0.77, 0.5708], ["O", 0.1121, 0.6045, 0.6942], ["O", 0.7968, 0.2738, 0.2541], ["O", 0.9511, 0.958, 0.4486], ["O", 0.7839, 0.0595, 0.4094], ["Ta", 0.8375, 0.6497, 0.8444], ["O", 0.1977, 0.8115, 0.76], ["O", 0.7733, 0.2827, 0.4885], ["O", 0.5343, 0.3632, 0.6352], ["Ta", 0.1392, 0.7508, 0.5291], ["Ta", 0.2241, 0.581, 0.2859], ["O", 0.9515, 0.9661, 0.6164], ["O", 0.8162, 0.6833, 0.9105], ["O", 0.1003, 0.0647, 0.5342], ["Ta", 0.6759, 0.2631, 0.8262], ["O", 0.7509, 0.7365, 0.6584], ["O", 0.9996, 0.3488, 0.4248], ["Ta", 0.9752, 0.3128, 0.8236], ["O", 0.1966, 0.2399, 0.4614], ["Ta", 0.5186, 0.2915, 0.711], ["Ta", 0.0402, 0.7663, 0.2677], ["O", 0.6236, 0.7763, 0.4293], ["Ta", 0.1521, 0.0396, 0.4624], ["Ta", 0.7616, 0.6404, 0.3297], ["O", 0.1379, 0.8805, 0.6674], ["O", 0.9365, 0.0095, 0.3454], ["O", 0.2859, 0.4804, 0.6604], ["O", 0.1823, 0.2854, 0.3617], ["O", 0.198, 0.7314, 0.2655], ["O", 0.1168, 0.2675, 0.6121], ["O", 0.3492, 0.2968, 0.6997], ["O", 0.7979, 0.927, 0.8857], ["Ta", 0.7332, 0.6849, 0.7265], ["O", 0.8496, 0.7493, 0.2737], ["Ta", 0.6289, 0.8982, 0.7408], ["O", 0.1367, 0.8531, 0.4757], ["Ta", 0.1042, 0.4574, 0.6554], ["Ta", 0.8081, 0.8878, 0.3999], ["O", 0.7041, 0.6507, 0.5615], ["O", 0.5769, 0.82, 0.5965], ["O", 0.5897, 0.1557, 0.4242], ["Ta", 0.7957, 0.2291, 0.4184], ["O", 0.7733, 0.4189, 0.5768], ["Ta", 0.1767, 0.3608, 0.4207], ["O", 0.1263, 0.3867, 0.8682], ["Ta", 0.4459, 0.8895, 0.5821], ["Ta", 0.8596, 0.9424, 0.8174], ["O", 0.8273, 0.8974, 0.746], ["Ta", 0.7489, 0.8192, 0.5945], ["Ta", 0.5045, 0.6464, 0.3793], ["O", 0.8137, 0.9691, 0.5466], ["O", 0.5622, 0.3378, 0.5172], ["O", 0.845, 0.3035, 0.8693], ["O", 0.5638, 0.5223, 0.3655], ["O", 0.684, 0.2867, 0.6859], ["O", 0.9426, 0.3045, 0.6786], ["O", 0.7151, 0.4488, 0.8439], ["O", 0.4217, 0.4374, 0.5745], ["O", 0.2593, 0.1426, 0.6157], ["Ta", 0.7425, 0.1791, 0.6514], ["O", 0.6706, 0.9378, 0.8072], ["O", 0.3102, 0.7411, 0.5394], ["O", 0.7963, 0.312, 0.359], ["O", 0.8485, 0.7361, 0.39], ["Ta", 0.0449, 0.6301, 0.7603], ["Ta", 0.1235, 0.9512, 0.6074], ["H", 0.8291, 0.2435, 0.2263], ["H", 0.9183, 0.5305, 0.2034], ["H", 0.0385, 0.9078, 0.1888], ["H", 0.1999, 0.282, 0.259], ["H", 0.1545, 0.4238, 0.9009], ["H", 0.7214, 0.9423, 0.8948], ["H", 0.813, 0.7687, 0.9183], ["H", 0.5551, 0.0107, 0.8511]]}, "definitions": "The barrier for holes is the channel's valence edge less the insulator's, and that for electrons is the insulator's conduction edge less the channel's. By our own rule, the glass's valence edge passes over one filled level for every 20 anions, which in oxides usually puts it 0.2 to 0.7 eV under the highest, and with nitrogen can put it further. Its conduction edge passes over up to as many empty levels that are spread over fewer than ten atoms.", "run_times": ["r²SCAN and HSE06 on the channel in our DFT code, 2 runs (3 to 12 atoms): 22 to 28 s each on 16 vCPUs (AMD EPYC, Intel Xeon).", "melt, quench and vibrations of the glass with PET-MAD, 6 runs (98 atoms): 900 to 1,981 s each on 4 vCPUs (AMD EPYC, Intel Xeon).", "r²SCAN relaxation of the glass in our DFT code, 6 runs (98 atoms): 135 to 507 s each on 16 vCPUs (AMD EPYC, Intel Xeon).", "levels of the glass in our DFT code, once with HSE06 and twice with dielectric-dependent PBE0, 6 runs (98 atoms): 205 to 414 s each on 16 vCPUs (AMD EPYC).", "melt and quench of the film with PET-MAD, 16 runs (117 atoms): 723 to 2,313 s each on 4 vCPUs (AMD EPYC, Intel Xeon).", "relaxation of the sheet on the film with PET-MAD and D3, 16 runs (153 atoms): 281 to 653 s each on 4 vCPUs (AMD EPYC, Intel Xeon).", "r²SCAN+rVV10 relaxation of the stack in our DFT code, 16 runs (153 atoms): 56 to 257 s each on 16 vCPUs (AMD EPYC, Intel Xeon)."]}